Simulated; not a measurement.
{"formula": "BaSrPuO6", "space_group": "P312", "property": "band gap", "method": {"name": "HSE06, without phonons or spin–orbit coupling, but for the values that name the coupling", "program": "dft", "known_error": "In our three tests on gaps that end in an empty f level, HSE06 without spin–orbit coupling lay 0 to 1.1 eV above the measured optical gap."}, "notes": ["The change that spin–orbit coupling makes to the gap is from HSE06 made self-consistent with it.", "The remaining notes are on the crystal's structure and ground state.", "The ground state's two gaps alone don't show whether spin–orbit coupling has inverted the bands."], "structure": {"cell": {"a": 6.075, "c": 5.177}, "sites": [["Ba", "1a", 0, 0, 0], ["Sr", "1d", "1/3", "2/3", 0.5], ["Pu", "1f", "2/3", "1/3", 0.5], ["O", "6l", 0.3999, 0.0594, 0.7074]], "relaxed_in": "r²SCAN", "starting_structure": "a calculated one from the Alexandria database"}, "values": {"band_gap_eV": 2.42, "gap_type": "indirect", "valence_top_at": "Γ", "conduction_bottom_at": "A", "least_direct_gap_eV": 2.46, "least_direct_gap_at": "Γ", "band_gap_with_spin_orbit_eV": 1.99, "gap_type_with_spin_orbit": "direct, or nearly so", "least_direct_gap_with_spin_orbit_eV": 1.99}, "ground_state": {"method": "r²SCAN", "program": "dft", "energy_above_hull_meV_per_atom": 162, "band_gap_eV": 0.66, "band_gap_with_spin_orbit_eV": 0.39, "magnetic_order": "none"}, "run_times": {"this_property": ["HSE06 single point (9 atoms, 96 k-points): 81 s on 16 vCPUs (Intel Xeon).", "HSE06+SOC single point with band energies (9 atoms, 96 k-points, bands at 2 k-points): 7.8 min on 16 vCPUs (Intel Xeon).", "Together these used 2.4 vCPU-hours."]}}